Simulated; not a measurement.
{"formula": "Ti4Ir5Cu", "space_group": "P4/mmm", "property": "orbital make-up of the electronic states", "method": {"name": "r²SCAN, with Löwdin's projections of the states", "program": "our DFT code", "known_error": "In our tests on 61 crystals, our DFT code and VASP agreed within 0.05 eV on a centre and 1 point on a share nine times in ten, but another choice of orbitals often changes a share by 10 to 60% of itself, and typically moves a centre by 0.1 eV, or by 0.3 for an early metal's d and 0.7 for a metal's p."}, "notes": ["Our DFT code projects the states on free atoms' orbitals, made orthogonal by Löwdin's method, and our own script averages over energy, so counts and shares are approximate.", "A shell's centre is the mean energy of the middle 80% of its filled states, over all its element's atoms, and its marks are the means around their 10% and 90% points. Its count includes its share of the bonds, so a formally empty shell has one too.", "Energies are from the Fermi level, and states are counted down to −12 eV, or −17 for Ti 3d. A shell may have gaps between its marks, so its centre is a mean and needn't be a level. Weight in a distant band can pull a mark far out, and the centre too.", "Densities of states are of both spins, and are converged to about 5%, except beside narrow peaks and in dips. Those at the Fermi level are averaged over about 0.1 eV, so beside a steep edge they take in its tail.", "The rest of the states lies in shells that aren't named, such as most elements' outer s, or in no orbital, as between the atoms. Most metals' empty p shells aren't projected on, so their neighbours' counts and shares take in part of that weight.", "These states are calculated without spin–orbit coupling, which would split Ir 5d."], "values": {"filled_shells": {"Ti 3d": {"electrons_per_atom": 2.8, "centre_eV": -3.33, "lower_mark_eV": -5.7, "upper_mark_eV": -0.8}, "Ir 5d": {"electrons_per_atom": 8.0, "centre_eV": -3.76, "lower_mark_eV": -5.6, "upper_mark_eV": -1.5}, "Cu 3d": {"electrons_per_atom": 9.7, "centre_eV": -2.92, "lower_mark_eV": -4.8, "upper_mark_eV": -1.5}}, "states_at_the_fermi_level_per_eV_per_atom": 0.69, "mean_states_per_eV_per_atom_in_ranges_from_the_fermi_level": {"−1.5 to 0 eV": 0.52, "−0.3 to 0 eV": 0.59, "0 to 0.3 eV": 0.97, "0 to 1.5 eV": 1.3}, "shares_at_the_fermi_level_percent": {"Ir 5d": 45, "Ti 3d": 44, "Cu 3d": 1, "the rest": 10}, "states_at_the_fermi_level_per_eV_per_atom_of_its_element": {"Ti 3d": 0.75, "Ir 5d": 0.61, "Cu 3d": 0.059}}, "structure": {"cell": {"a": 3.156, "c": 14.557}, "sites": [["Ti", "2g", 0, 0, 0.1029], ["Ti", "2g", 0, 0, 0.314], ["Ir", "1c", 0.5, 0.5, 0], ["Ir", "2h", 0.5, 0.5, 0.2031], ["Ir", "2h", 0.5, 0.5, 0.4031], ["Cu", "1b", 0, 0, 0.5]], "relaxed_in": "r²SCAN", "starting_structure": "a calculated one from the Alexandria database"}, "ground_state": {"method": "r²SCAN", "program": "our DFT code", "energy_above_hull_meV_per_atom": 61, "magnetic_order": "none"}, "notes_on_the_results": {"notes": ["Within 1.5 eV of the Fermi level the density of states, per eV and atom and averaged over about 0.1 eV, is highest (1.49) at +1.05 eV. Within 1.5 eV of the Fermi level it is lowest (0.20) at −0.60 eV."]}, "run_times": {"this_property": ["Our DFT code, r²SCAN single point with density of states (10 atoms, 363 k-points, 2,205-point k-mesh for the density of states): 16 s on 16 vCPUs (AMD EPYC)."]}}